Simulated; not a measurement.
{"material": "rock-salt MgO with 6 Be for Mg in 16 formula units, in the lowest arrangement found, stress-free", "wanted": "its energy against competing phases", "series": ["rock-salt MgO with n times 1 Be for Mg, in the lowest arrangement found, stress-free: the share changes"], "method": "Plane-wave PAW DFT in VASP 6.6.1 (a patched build, r10 and r13), at 0 K and without spin, in a neutral periodic cell, Mg₁₀Be₆O₁₆. It has a cutoff of 600 eV, mostly the GW potentials, a correction for Pulay stress, and 16 k-points, moved a quarter of a step off Γ. The learned potential PET-MAD relaxed all 29 distinct arrangements of the added and missing atoms. It then searched for distortions from 248 shaken starts, and PBEsol relaxed its lowest 3 minima and went on from the lowest. As each Be can leave its site in many ways, the stress-free cell at first had three searches, of which a later one replaced the first only if PBEsol put it 3 meV per formula unit lower. As the cell repeats, its added Be atoms form endless rows of sites under 4 Å apart, with the arrangement that is lowest in r²SCAN+rVV10 and the LDA. As the cell repeats, its added Be atoms form an endless network of sites under 4 Å apart, with the arrangement that is lowest in PBEsol. Each functional relaxed the atoms and the lattice itself, and went on downhill wherever a vibration at Γ was unstable, alone or with a strain, whose stiffness was taken from the learned potential. So only distortions with this cell's period were tried. PBEsol then relaxed the cell again from the lowest minimum of at least eight more searches, each four times as long as the first and from another seed. Its lowest may have another arrangement of the atoms, and the other functionals went on from that one. PBEsol had put 2 other forms of the rock-salt cell, with up to 5.9% less volume, within 20 meV per formula unit of its own, so r²SCAN+rVV10 and the LDA then relaxed them too. Since the functionals then had different forms of the rock-salt cell, PBEsol relaxed another functional's form too. That gave no minimum of this phase over 0.5 meV per formula unit below the one that each functional already had, which may be such a form itself. Each functional's values are for the lowest minimum of this phase that it reached, to within 0.5 meV per formula unit, and any force constants that it takes from PBEsol are for PBEsol's own relaxation of that form or of its start. Lower forms may remain. Each other phase has its own search and relaxations, in a cell and on a k-mesh of its own. The wurtzite cell had no test of its vibrations in DFT. HSE06's energies are for the r²SCAN+rVV10 structures, as PBEsol's on a fine k-mesh plus the hybrid's change from it on a coarse one. For the rock-salt cell it has the lower of two: on the form that r²SCAN+rVV10 kept, and on that functional's relaxation of the one that PBEsol had chosen.", "definitions": "A formula unit is that of the undoped host, MgO, with its share of any added or missing atoms. Energies have no zero-point or thermal part, and no surfaces. A cell's framework is the bonds of the cations on Mg's sites, up to 1.3 times each one's mean length. The cell counts as its phase while it keeps most of the ideal framework's bonds, gains few others, and keeps roughly its shape, so it may be tilted, distorted, or rebuilt around a dopant. Coordinations are Hoppe's effective ones. Wurtzite includes its flattened form, in which each atom has five bonds. Other compounds of these elements, which weren't tried, may lie lower.", "known_errors": ["Against measurements, where the first method is judged by marks that were set beforehand.", "Whether (Be,Mg)O films grow as rock salt or as wurtzite, in r²SCAN+rVV10, PBEsol, the LDA and HSE06: it's right in 2, 2, 2 and 2 of 2 (mark 100%). That passes.", "No energy of splitting has a check against measurements.", "In four cases, finer k-meshes moved these energies by up to 1.5 meV per formula unit (6% of that difference), and HSE06's by up to 4 meV (1% of that one).", "A doped cell is one arrangement, and not an average over them. So the arrangement, and the cell's shape, can decide the sign of a change, and of a trend with the share.", "The learned potential slightly favours polar forms. Of the first 135 cells that were searched again from another seed, two ended lower, by 1 and 4 meV per formula unit. "], "doubts": ["Some of these results are doubtful; see the notes after them."], "a_formula_unit_could_split_into": {"rock-salt MgO": 0.625, "wurtzite BeO": 0.375}, "the wurtzite phase's energy over the rock-salt one's, in meV per formula unit": {"r²SCAN+rVV10": -57.1, "PBEsol": -73.3, "LDA": -72.1, "HSE06": -76.4, "methods_agree_on_the_sign": "yes"}, "its energy over the compounds into which it could split, in meV per formula unit": {"r²SCAN+rVV10": 319.7, "PBEsol": 310.3, "LDA": 337.4, "HSE06": 303.8, "methods_agree_on_the_sign": "yes"}, "changes": {"from": "rock-salt MgO, stress-free", "the wurtzite phase's energy over the rock-salt one's, in meV per formula unit": {"r²SCAN+rVV10": -212.4, "PBEsol": -206.1, "LDA": -234.4, "HSE06": -179.1, "methods_agree_on_the_sign": "yes"}}, "each_phase_in_r²SCAN+rVV10": {"rock-salt": {"space_group": "R3", "a_b_c_A": [4.143, 4.143, 4.143], "volume_per_formula_unit_A3": 17.72, "mean_bond_A_and_coordination": {"Be": [1.573, 3.0], "Mg": [2.084, 5.9]}, "framework's_bonds": {"ideal": 96, "lost": 18, "new": 0}, "largest_shift_from_an_ideal_site_A": 1.18, "HSE06_gap_eV": 6.73}, "wurtzite": {"space_group": "P1", "a_b_c_A": [3.214, 3.106, 4.405], "volume_per_formula_unit_A3": 18.77, "mean_bond_A_and_coordination": {"Mg": [1.998, 4.3], "Be": [1.66, 3.9]}, "framework's_bonds": {"ideal": 64, "lost": 0, "new": 10}, "largest_shift_from_an_ideal_site_A": 0.35, "HSE06_gap_eV": 5.81}, "rock-salt MgO": {"space_group": "Fm-3m", "a_b_c_A": [4.187, 4.187, 4.187], "volume_per_formula_unit_A3": 18.35, "mean_bond_A_and_coordination": {"Mg": [2.093, 6.0]}, "framework's_bonds": {"ideal": 48, "lost": 0, "new": 0}, "largest_shift_from_an_ideal_site_A": 0.0, "HSE06_gap_eV": 6.66}, "wurtzite BeO": {"space_group": "P6_3mc", "a_b_c_A": [2.691, 2.691, 4.37], "volume_per_formula_unit_A3": 13.7, "mean_bond_A_and_coordination": {"Be": [1.645, 4.0]}, "framework's_bonds": {"ideal": 16, "lost": 0, "new": 0}, "largest_shift_from_an_ideal_site_A": 0.03, "HSE06_gap_eV": 9.6}}, "notes_on_the_results": {"doubts": ["The rock-salt cell ends in another form in PBEsol than in r²SCAN+rVV10 and the LDA, so their values are for different structures, in which some distances differ by about 1.1 Å or more, even at one volume.", "From some starts the learned potential relaxed the rock-salt cell into another structure, which it put about 77 meV per formula unit lower, so that cell is probably only metastable.", "The rock-salt cell is far from the ideal phase, since in PBEsol no element of its cations has a mean coordination of over 4.4.", "The functionals end in different forms of the rock-salt cell, whose framework's bonds number 78 in r²SCAN+rVV10, 73 in PBEsol and 78 in the LDA.", "HSE06's energy for the rock-salt cell isn't for the form that r²SCAN+rVV10 kept, but for another of that functional's relaxed forms, which HSE06 puts 10 meV per formula unit lower."]}, "run_times": ["a search with the learned potential PET-MAD, 5 runs (8 to 32 atoms): 26 to 242 s each on 16 vCPUs (AMD EPYC, Intel Xeon).", "a search with the learned potential PET-MAD, 26 runs (32 atoms): 206 to 386 s each on 32 vCPUs (AMD EPYC, Intel Xeon).", "PBEsol relaxation in VASP, 30 runs (32 atoms): 32 to 198 s each on 32 vCPUs (AMD EPYC, Intel Xeon).", "PBEsol forces on displaced atoms in VASP, 33 runs (32 atoms): 291 to 1,058 s each on 32 vCPUs (AMD EPYC, Intel Xeon).", "r²SCAN+rVV10 relaxation in VASP, 6 runs (32 atoms): 179 to 564 s each on 32 vCPUs (AMD EPYC, Intel Xeon).", "PBEsol permittivity and Born charges by perturbation theory in VASP, 6 runs (32 atoms): 235 to 691 s each on 32 vCPUs (AMD EPYC, Intel Xeon).", "r²SCAN+rVV10 forces on displaced atoms in VASP, 28 runs (32 atoms): 220 to 675 s each on 32 vCPUs (AMD EPYC, Intel Xeon).", "LDA relaxation in VASP, 6 runs (32 atoms): 29 to 251 s each on 32 vCPUs (AMD EPYC, Intel Xeon).", "LDA forces on displaced atoms in VASP, 10 runs (32 atoms): 94 to 455 s each on 32 vCPUs (AMD EPYC, Intel Xeon).", "r²SCAN+rVV10 relaxation under constant forces in VASP, 6 runs (32 atoms): 358 to 946 s each on 32 vCPUs (AMD EPYC, Intel Xeon).", "PBEsol relaxation under constant forces in VASP, 4 runs (32 atoms): 116 to 205 s each on 32 vCPUs (AMD EPYC).", "LDA permittivity and Born charges by perturbation theory in VASP, 3 runs (32 atoms): 227 to 669 s each on 32 vCPUs (AMD EPYC, Intel Xeon).", "LDA relaxation under constant forces in VASP, 6 runs (32 atoms): 59 to 454 s each on 32 vCPUs (AMD EPYC, Intel Xeon).", "r²SCAN+rVV10 levels on a fine mesh in VASP (32 atoms): 103 s on 32 vCPUs (AMD EPYC).", "PBEsol levels on a fine mesh in VASP, 4 runs (32 atoms): 80 to 146 s each on 32 vCPUs (AMD EPYC, Intel Xeon).", "LDA levels on a fine mesh in VASP (32 atoms): 80 s on 32 vCPUs (Intel Xeon).", "HSE06 single point in VASP, 5 runs (8 to 32 atoms): 30 to 754 s each on 32 vCPUs (AMD EPYC, Intel Xeon).", "dielectric-dependent hybrid single point in VASP (32 atoms): 253 s on 32 vCPUs (Intel Xeon).", "a relaxation with the learned potential PET-MAD (32 atoms): 55 s on 8 vCPUs (Intel Xeon).", "PBEsol relaxation in VASP, 4 runs (8 to 16 atoms): 9 to 29 s each on 16 vCPUs (AMD EPYC, Intel Xeon).", "PBEsol forces on displaced atoms in VASP (16 atoms): 86 s on 16 vCPUs (AMD EPYC).", "r²SCAN+rVV10 relaxation in VASP, 2 runs (8 to 16 atoms): 57 to 439 s each on 16 vCPUs (AMD EPYC, Intel Xeon).", "PBEsol permittivity and Born charges by perturbation theory in VASP (16 atoms): 111 s on 16 vCPUs (Intel Xeon).", "r²SCAN+rVV10 forces on displaced atoms in VASP (16 atoms): 383 s on 16 vCPUs (AMD EPYC).", "LDA relaxation in VASP, 2 runs (8 to 16 atoms): 5 to 36 s each on 16 vCPUs (Intel Xeon).", "LDA forces on displaced atoms in VASP (16 atoms): 42 s on 16 vCPUs (AMD EPYC).", "PBEsol levels on a fine mesh in VASP, 2 runs (8 to 16 atoms): 25 to 38 s each on 16 vCPUs (AMD EPYC, Intel Xeon)."]}